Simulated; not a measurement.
{"series": "GaN with n Ca on cation sites and n Si on cation sites, in a cell of 48 formula units, as a film at -2% strain", "what_changes": "the number n", "about": "These values are gathered from the members' own records, and the series may have further members that aren't given here. A pair of members is compared in the methods that have both. The methods disagree on it if two put it in opposite orders, each by more than any stated margin, and it's otherwise too close to tell if one is within that margin. Signs are counted likewise. A percentage is null where the mean size is within the margin. Agreement between methods doesn't show that they're right.", "quantities": [{"quantity": "the wurtzite phase's gap, in eV", "methods_and_checks": ["DFT, from structures that the learned potential PET-MAD proposed. Each semilocal functional has its own relaxations, and any other method is a single point on those of r²SCAN+rVV10. A film is a bulk cell, strained from its own composition's stress-free wurtzite phase. The gap counts a defect's level. The nearest checks against measurements follow. The HSE06 gap, against AlScN, AlBN, AlYN and ZnMgO films: 12% off on 13 values (mark 10%); the changes are 39% off; 7 of 8 go the right way. This missed our marks."], "members": [{"member": "n = 0 (Ga48N48)", "r²SCAN+rVV10": 2.44, "r²SCAN": 2.43, "PBEsol": 1.95, "LDA": 2.18, "HSE06": 3.35, "G₀W₀@r²SCAN": 3.72}, {"member": "n = 4 (Ga40Ca4Si4N48)", "r²SCAN+rVV10": 2.11, "r²SCAN": 2.11, "PBEsol": 1.65, "LDA": 1.87, "HSE06": 3.04}, {"member": "n = 8 (Ga32Ca8Si8N48)", "r²SCAN+rVV10": 1.88, "r²SCAN": 1.87, "PBEsol": 1.45, "LDA": 1.67, "HSE06": 2.74}], "agreement": {"margin": 0.03, "all methods": {"on_each_member's_sign": {"agree": 3, "disagree": 0}, "on_each_pair's_order": {"agree": 3, "disagree": 0}}, "r²SCAN against r²SCAN+rVV10": {"on_each_member's_sign": {"agree": 3, "disagree": 0}, "on_each_pair's_order": {"agree": 3, "disagree": 0}, "mean_difference": -0.00667, "mean_absolute_difference_as_percent_of_the_mean_size": 0.3, "mean_absolute_difference_in_changes_between_members_as_percent_of_their_mean_size": 1.8}, "PBEsol against r²SCAN+rVV10": {"on_each_member's_sign": {"agree": 3, "disagree": 0}, "on_each_pair's_order": {"agree": 3, "disagree": 0}, "mean_difference": -0.46, "mean_absolute_difference_as_percent_of_the_mean_size": 21.5, "mean_absolute_difference_in_changes_between_members_as_percent_of_their_mean_size": 10.7}, "LDA against r²SCAN+rVV10": {"on_each_member's_sign": {"agree": 3, "disagree": 0}, "on_each_pair's_order": {"agree": 3, "disagree": 0}, "mean_difference": -0.237, "mean_absolute_difference_as_percent_of_the_mean_size": 11.0, "mean_absolute_difference_in_changes_between_members_as_percent_of_their_mean_size": 8.9}, "HSE06 against r²SCAN+rVV10": {"on_each_member's_sign": {"agree": 3, "disagree": 0}, "on_each_pair's_order": {"agree": 3, "disagree": 0}, "mean_difference": 0.9, "mean_absolute_difference_as_percent_of_the_mean_size": 42.0, "mean_absolute_difference_in_changes_between_members_as_percent_of_their_mean_size": 12.5}}}, {"quantity": "the barrier to uniform reversal by the layered hexagonal structure, in meV per formula unit", "methods_and_checks": ["DFT, from structures that the learned potential PET-MAD proposed. Each semilocal functional has its own relaxations, and any other method is a single point on those of r²SCAN+rVV10. A film is a bulk cell, strained from its own composition's stress-free wurtzite phase. A barrier is its top over the starting state, so it leaves out the larger climb from any lower structure on the way. Barriers have no measured values. The nearest checks against measurements follow, for r²SCAN+rVV10. The steepest slope of a uniform reversal's energy against its polarisation, in stress-free cells, against alloy films' coercive fields: 4.0 times as large on 9 values (mark 50%). This missed our marks. In clamped AlScN it's 6 times. Films switch by nuclei and moving walls. That slope's relative changes, against those of coercive fields: the changes are 39% off; 12 of 14 go the right way. This met our marks."], "members": [{"member": "n = 0 (Ga48N48)", "r²SCAN+rVV10": 705.4, "r²SCAN": 683.9, "PBEsol": 672.4, "LDA": 710.8, "HSE06": 693.9, "RPA@r²SCAN": 721.7}, {"member": "n = 4 (Ga40Ca4Si4N48)", "r²SCAN+rVV10": 633.1, "r²SCAN": 616.1, "PBEsol": 595.8, "LDA": 626.0, "HSE06": 629.5}, {"member": "n = 8 (Ga32Ca8Si8N48)", "r²SCAN+rVV10": 542.4, "r²SCAN": 524.4, "PBEsol": 508.6, "LDA": 535.4, "HSE06": 529.9}], "agreement": {"margin": 2.0, "all methods": {"on_each_member's_sign": {"agree": 3, "disagree": 0}, "on_each_pair's_order": {"agree": 3, "disagree": 0}}, "r²SCAN against r²SCAN+rVV10": {"on_each_member's_sign": {"agree": 3, "disagree": 0}, "on_each_pair's_order": {"agree": 3, "disagree": 0}, "mean_difference": -18.8, "mean_absolute_difference_as_percent_of_the_mean_size": 3.0, "mean_absolute_difference_in_changes_between_members_as_percent_of_their_mean_size": 2.8}, "PBEsol against r²SCAN+rVV10": {"on_each_member's_sign": {"agree": 3, "disagree": 0}, "on_each_pair's_order": {"agree": 3, "disagree": 0}, "mean_difference": -34.7, "mean_absolute_difference_as_percent_of_the_mean_size": 5.5, "mean_absolute_difference_in_changes_between_members_as_percent_of_their_mean_size": 2.6}, "LDA against r²SCAN+rVV10": {"on_each_member's_sign": {"agree": 3, "disagree": 0}, "on_each_pair's_order": {"agree": 3, "disagree": 0}, "mean_difference": -2.9, "mean_absolute_difference_as_percent_of_the_mean_size": 1.0, "mean_absolute_difference_in_changes_between_members_as_percent_of_their_mean_size": 7.7}, "HSE06 against r²SCAN+rVV10": {"on_each_member's_sign": {"agree": 3, "disagree": 0}, "on_each_pair's_order": {"agree": 3, "disagree": 0}, "mean_difference": -9.2, "mean_absolute_difference_as_percent_of_the_mean_size": 1.5, "mean_absolute_difference_in_changes_between_members_as_percent_of_their_mean_size": 5.5}}}, {"quantity": "the barrier on the lowest free path found, in meV per formula unit", "methods_and_checks": ["DFT, from structures that the learned potential PET-MAD proposed. Each semilocal functional has its own relaxations, and any other method is a single point on those of r²SCAN+rVV10. A film is a bulk cell, strained from its own composition's stress-free wurtzite phase. A barrier is its top over the starting state, so it leaves out the larger climb from any lower structure on the way. On a free path the rows of atoms needn't reverse in step, so its barrier depends on the cell's size. The main method is r²SCAN+rVV10. The other methods have only the saddle that is highest in the main one. Barriers have no measured values. The nearest checks against measurements follow, for r²SCAN+rVV10. The steepest slope of a uniform reversal's energy against its polarisation, in stress-free cells, against alloy films' coercive fields: 4.0 times as large on 9 values (mark 50%). This missed our marks. In clamped AlScN it's 6 times. Films switch by nuclei and moving walls. That slope's relative changes, against those of coercive fields: the changes are 39% off; 12 of 14 go the right way. This met our marks."], "members": [{"member": "n = 0 (Ga48N48)", "r²SCAN+rVV10": 141.5, "r²SCAN": 133.8, "PBEsol": 132.8, "LDA": 142.3, "HSE06": 131.4}, {"member": "n = 4 (Ga40Ca4Si4N48)", "r²SCAN+rVV10": 107.3, "r²SCAN": 100.2, "PBEsol": 100.0, "LDA": 107.9, "HSE06": 96.0}, {"member": "n = 8 (Ga32Ca8Si8N48)", "r²SCAN+rVV10": 85.8, "r²SCAN": 80.4, "PBEsol": 80.9, "LDA": 87.5, "HSE06": 78.3}], "agreement": {"margin": 2.0, "all methods": {"on_each_member's_sign": {"agree": 3, "disagree": 0}, "on_each_pair's_order": {"agree": 3, "disagree": 0}}, "r²SCAN against r²SCAN+rVV10": {"on_each_member's_sign": {"agree": 3, "disagree": 0}, "on_each_pair's_order": {"agree": 3, "disagree": 0}, "mean_difference": -6.73, "mean_absolute_difference_as_percent_of_the_mean_size": 6.0, "mean_absolute_difference_in_changes_between_members_as_percent_of_their_mean_size": 4.1}, "PBEsol against r²SCAN+rVV10": {"on_each_member's_sign": {"agree": 3, "disagree": 0}, "on_each_pair's_order": {"agree": 3, "disagree": 0}, "mean_difference": -6.97, "mean_absolute_difference_as_percent_of_the_mean_size": 6.2, "mean_absolute_difference_in_changes_between_members_as_percent_of_their_mean_size": 6.8}, "LDA against r²SCAN+rVV10": {"on_each_member's_sign": {"agree": 3, "disagree": 0}, "on_each_pair's_order": {"agree": 3, "disagree": 0}, "mean_difference": 1.03, "mean_absolute_difference_as_percent_of_the_mean_size": 0.9, "mean_absolute_difference_in_changes_between_members_as_percent_of_their_mean_size": 2.0}, "HSE06 against r²SCAN+rVV10": {"on_each_member's_sign": {"agree": 3, "disagree": 0}, "on_each_pair's_order": {"agree": 3, "disagree": 0}, "mean_difference": -9.63, "mean_absolute_difference_as_percent_of_the_mean_size": 8.6, "mean_absolute_difference_in_changes_between_members_as_percent_of_their_mean_size": 6.8}}}, {"quantity": "the polarisation that reverses by the layered hexagonal structure, in μC/cm²", "methods_and_checks": ["DFT, from structures that the learned potential PET-MAD proposed. Each semilocal functional has its own relaxations, and any other method is a single point on those of r²SCAN+rVV10. A film is a bulk cell, strained from its own composition's stress-free wurtzite phase. The nearest checks against measurements follow, for r²SCAN+rVV10. The polarisation, against the remanent one of AlScN, AlBN, AlYN, AlGdN, GaScN and ZnMgO films: 7% off on 15 values (mark 10%); the changes are 37% off; 6 of 6 go the right way. This met our marks."], "members": [{"member": "n = 0 (Ga48N48)", "r²SCAN+rVV10": 142.6, "r²SCAN": 142.0, "PBEsol": 141.9, "LDA": 145.2}, {"member": "n = 4 (Ga40Ca4Si4N48)", "r²SCAN+rVV10": 140.7, "r²SCAN": 139.8, "PBEsol": 140.2, "LDA": 143.2}, {"member": "n = 8 (Ga32Ca8Si8N48)", "r²SCAN+rVV10": 135.9, "r²SCAN": 134.9, "PBEsol": 135.5, "LDA": 138.5}], "agreement": {"margin": 0.3, "all methods": {"on_each_member's_sign": {"agree": 3, "disagree": 0}, "on_each_pair's_order": {"agree": 3, "disagree": 0}}, "r²SCAN against r²SCAN+rVV10": {"on_each_member's_sign": {"agree": 3, "disagree": 0}, "on_each_pair's_order": {"agree": 3, "disagree": 0}, "mean_difference": -0.833, "mean_absolute_difference_as_percent_of_the_mean_size": 0.6, "mean_absolute_difference_in_changes_between_members_as_percent_of_their_mean_size": 6.0}, "PBEsol against r²SCAN+rVV10": {"on_each_member's_sign": {"agree": 3, "disagree": 0}, "on_each_pair's_order": {"agree": 3, "disagree": 0}, "mean_difference": -0.533, "mean_absolute_difference_as_percent_of_the_mean_size": 0.4, "mean_absolute_difference_in_changes_between_members_as_percent_of_their_mean_size": 4.5}, "LDA against r²SCAN+rVV10": {"on_each_member's_sign": {"agree": 3, "disagree": 0}, "on_each_pair's_order": {"agree": 3, "disagree": 0}, "mean_difference": 2.57, "mean_absolute_difference_as_percent_of_the_mean_size": 1.8, "mean_absolute_difference_in_changes_between_members_as_percent_of_their_mean_size": 1.5}}}]}